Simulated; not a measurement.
{"formula": "Mg4PtBi", "space_group": "C2/c", "property": "optical response and colour of a metal", "method": {"name": "r²SCAN", "program": "dft", "known_error": "In our tests on 21 metals, its reflectance near 633 nm missed the measured one by 4 percentage points in the median, but by 19 to 28 in copper, TiN and AuAl₂, and in an earlier test by 38 in VN."}, "notes": ["The spectrum is that of independent particles, without local fields or spin–orbit coupling. The free electrons' damping isn't calculated, but taken as 0.1 eV. The transitions between bands are smeared by 0.1 eV, and their lifetimes, which would smooth peaks and dips, are left out.", "A reflectance is a flat surface's at normal incidence, and the colour is that of its mirror reflection in daylight. They and ε are means over polarisations. The film is free-standing and has that mean ε, and the sunlight is AM1.5G. The sphere is far smaller than the wavelength, and a value for a range is a mean over photon energy.", "The lowest plasmon is taken as the first energy at which ε₁ rises through zero with an ε₂ under 2, or under 5 if that zero is sharp. The strongest peak of energy loss can lie far higher. Over 8 eV ε₁ often grazes zero, so the plasmon can be many eV wide, and another zero could have counted. Its energy hasn't been tested against measurement."], "values": {"unscreened_plasma_energy_of_free_electrons_eV": 3.46, "least_unscreened_plasma_energy_over_polarisations_eV": 2.96, "polarisation_of_plasmon_and_onset": "in the direction in which the crystal conducts best", "lowest_plasmon_eV": 11.46, "interband_onset_eV": null, "reflectance_percent": {"450 nm": 59, "550 nm": 57, "633 nm": 57, "650 nm": 58}, "permittivity_at_633_nm": {"ε1": -3.1, "ε2": 21}, "interband_ε2": {"0.5 eV": 45, "0.75 eV": 37, "1 eV": 34, "1.25 eV": 34, "1.5 eV": 28, "2 eV": 20, "3 eV": 13, "5 eV": 4.2}, "plasmonic_quality_−ε1/ε2_at_633_nm": 0.15, "colour_CIELAB": {"L*": 80, "a*": 1, "b*": -1, "C*": 2}, "sunlight_absorbed_by_an_opaque_piece_percent": 40, "daylight_through_a_10_nm_film_percent": 22, "width_of_hyperbolic_range_eV": 0.0, "absorption_of_a_small_sphere_in_water_um2_per_um3": {"400 to 700 nm": 15, "700 to 1350 nm": 4.5}, "mean_interband_ε2_from_800_to_2500_nm": 35}, "structure": {"cell": {"a": 8.069, "b": 12.751, "c": 5.604, "beta": 106.13}, "sites": [["Mg", "8f", 0.1069, 0.1648, 0.0442], ["Mg", "8f", 0.2247, 0.4292, 0.386], ["Pt", "4e", 0, 0.0015, 0.25], ["Bi", "4e", 0, 0.6374, 0.25]], "relaxed_in": "r²SCAN", "starting_structure": "a calculated one from the Alexandria database"}, "ground_state": {"method": "r²SCAN", "program": "dft", "energy_above_hull_meV_per_atom": 78, "magnetic_order": "none"}, "notes_on_the_results": {"notes": ["The free electrons' plasma energy is 3.46 eV (4.1 at 28° from a, 3.1 at 12° from c and 3.0 along b). The plasmon is given for light polarised in the direction in which the crystal conducts best. With the transitions between bands, the lowest plasmon lies at 11.46 eV, where that polarisation's ε₁ rises through zero and ε₂, with the free electrons' part, is 0.63.", "For light polarised in the direction in which the crystal conducts best, the ε₂ of the transitions between bands is already over 1 at 0.3 eV, the lowest energy that is looked at, so no onset is given. A clear window, in which it stays under 1 just above the plasmon, is looked for only where the plasmon lies under 5 eV.", "At 633 nm, by axis, ε is −6.3 + 19i nearly perpendicular to the bc plane, −3.3 + 26i along b and 0.32 + 17i at 8° from c. Depending on the polarisation, the reflectance runs from 51 to 60%, a contrast of 10 points by the unrounded values.", "The absorption of a small sphere of it in water has no strong, clear peak between 0.5 and 5 eV, but rises to 127 μm² per μm³ by 5 eV. The sphere's plasmon needs ε₁ near −3.5 and a small ε₂.", "From 0.43 eV to 1.72 eV, ε₁ is negative for one polarisation and positive for another, and that is the widest of several such stretches. But to count as hyperbolic it has to be larger in size than ε₂ in both, and no such range is 0.05 eV wide. Within that stretch it comes nearest at 1.20 eV, where ε is −13 + 36i at 33° from a and 12 + 33i along b."]}, "run_times": {"this_property": ["r²SCAN single point with independent-particle optics (12 atoms, 252 k-points, 162 bands, k·p interpolation between the k-points): 63 s on 16 vCPUs (AMD EPYC)."]}}